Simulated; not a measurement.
{"formula": "Ba2RuO3", "space_group": "Immm", "property": "relaxed structure and formation energy", "method": {"name": "r²SCAN", "program": "dft", "known_error": "On oxides and halides in our tests, it missed measured formation enthalpies by 0.07 eV per atom and volumes by 1% on average. Its competing phases and elements may have used any of our builds. Put on one zero, their energies agreed within 0.13 meV per atom in nine of ten, but about one magnetic run in fifty ended in another state."}, "notes": ["A learned potential took the relaxation's first steps, and DFT finished it. No distortion of lower symmetry was looked for, except any that an order of spins or orbitals brings, so the crystal may be unstable against one.", "The hull is built from a list of measured and predicted phases of these elements, in the same method. Most of those were relaxed by a learned potential and then loosely by DFT, which in a few left the potential's cell as it was.", "In our tests the cohesive energies of 22 transition metals missed by 0.4 eV per atom on average, and a compound carries its elements' errors in proportion.", "A label such as O1 counts that element's sites, in the structure's order.", "The formation energy is relative to bcc Ba, hcp Ru and O₂ molecules.", "Our list of phases has no other structure of this formula, so none was compared.", "Its gap is called direct or indirect in the zone of the magnetic cell, which is twice as large as the crystal's primitive cell and folds its bands.", "The calculation leaves out spin–orbit coupling, which is strong on Ru, and can change or remove the moments, and with them the order and any gap.", "r²SCAN can choose the wrong magnetic order, or give one to a crystal that really has none."], "caution": "Some of these results are doubtful; see the notes after them.", "values": {"formation_energy_eV_per_atom": -2.174, "energy_above_hull_meV_per_atom": 87, "cohesive_energy_eV_per_atom": 5.32, "band_gap_eV": 0.15, "gap_is_direct": false, "least_direct_gap_eV": 0.43, "density_g_per_cm3": 6.67, "volume_Å3_per_atom": 17.58, "magnetic_order": "antiferromagnetic", "kind_of_order_is_decided_in_this_method": true, "net_moment_μB_per_formula_unit": 0.0, "dimensions_of_bonding": 3, "is_polar": false, "nearest_neighbours_Å": {"Ru–O": 1.96, "Ba–O": 2.68}, "neighbours": {"Ba": "7 O (1 at 2.68, 4 at 2.80 and 2 at 2.81 Å)", "Ru": "4 O (2 at 1.96 and 2 at 2.07 Å) [RuO₄ square]", "O1": "2 Ru at 1.96 Å (180° apart) and 4 Ba at 2.81 Å", "O2": "1 Ru at 2.07 Å and 5 Ba (1 at 2.68 and 4 at 2.80 Å)"}, "shortest_distances_of_other_pairs_Å": {"Ba–Ru": 3.43, "Ba–Ba": 3.92, "Ru–Ru": 3.92}, "lowest_mixture_of_other_formulas": [{"formula": "Ba2RuO4", "space_group": "I4/mmm", "share_of_atoms": 0.583, "formation_energy_eV_per_atom": -2.298, "structure_is_from": "the Materials Project"}, {"formula": "BaO", "space_group": "Fm-3m", "share_of_atoms": 0.333, "formation_energy_eV_per_atom": -2.759, "structure_is_from": "the Materials Project"}, {"formula": "Ru", "share_of_atoms": 0.083}], "energy_above_that_mixture_meV_per_atom": 87}, "structure": {"cell": {"a": 3.923, "b": 4.001, "c": 13.444}, "sites": [["Ba", "4i", 0, 0, 0.3534], ["Ru", "2a", 0, 0, 0], ["O", "2b", 0, 0.5, 0.5], ["O", "4i", 0, 0, 0.1542]], "relaxed_in": "r²SCAN", "before_relaxation": {"source": "a calculated one from the Open Quantum Materials Database", "space_group": "Immm", "cell": {"a": 3.896, "b": 3.987, "c": 13.513}, "sites": [["Ba", "4i", 0, 0, 0.3534], ["Ru", "2a", 0, 0, 0], ["O", "2b", 0, 0.5, 0.5], ["O", "4i", 0, 0, 0.1548]]}}, "notes_on_the_results": {"notes": ["Through its 7 O, Ba shares faces with 2 Ba, edges with 7 Ba and 4 Ru, and corners with 6 Ba and 1 Ru. Through its 4 O, Ru shares edges with 8 Ba, and corners with 2 Ba and 2 Ru (Ru–O–Ru 180°).", "In its magnetic order, a distortion strains the crystal by up to 1.4% and shifts atoms by up to 0.05 Å, which is averaged out in the structure that is given.", "Without a U, the gap in r²SCAN of a compound with moments on an open d shell can be several times too narrow."]}, "run_times": {"relaxation_and_ground_state": ["The learned potential PET-MAD, first guess at the structure, which DFT may not use (6 atoms): 12 s on 4 vCPUs (AMD EPYC).", "r²SCAN single point, 12 runs: from 7 s (6 atoms, 243 k-points, light settings) to 22 s (12 atoms, 144 k-points, spin-polarised, light settings) on 4 vCPUs (AMD EPYC), summing to 2.7 min.", "r²SCAN single point, 14 runs (spin-polarised): from 7 s (12 atoms, 144 k-points, light settings) to 23 s (12 atoms, 432 k-points) on 16 vCPUs (AMD EPYC), summing to 2.9 min.", "r²SCAN relaxation, 6 runs (spin-polarised): from 12 s (6 atoms, 392 k-points, 7 steps) to 29 s (12 atoms, 96 k-points, 14 steps) on 16 vCPUs (AMD EPYC), summing to 2.0 min.", "r²SCAN single point with band energies, 2 runs (12 atoms, 240 k-points, spin-polarised): 17 s (bands at 12 k-points) and 39 s (bands at 169 k-points) on 16 vCPUs (AMD EPYC).", "Together these used 1.8 vCPU-hours."]}}